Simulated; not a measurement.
{"formula": "K3Li2F7", "space_group": "P2/m", "property": "relaxed structure and formation energy", "method": {"name": "r²SCAN", "program": "dft", "known_error": "On oxides and halides in our tests, it missed measured formation enthalpies by 0.07 eV per atom and volumes by 1% on average. Its competing phases and elements may have used any of our builds. Put on one zero, their energies agreed within 0.13 meV per atom in nine of ten, but about one magnetic run in fifty ended in another state."}, "notes": ["DFT took every step of the relaxation. No distortion of lower symmetry was looked for, except any that an order of spins or orbitals brings, so the crystal may be unstable against one.", "The hull is built from a list of measured and predicted phases of these elements, in the same method. Most of those were relaxed by a learned potential and then loosely by DFT, which in a few left the potential's cell as it was.", "The states at the Fermi level are averaged over about 0.1 eV.", "A label such as K1 counts that element's sites, in the structure's order.", "The formation energy is relative to bcc K, bcc Li and F₂ molecules.", "r²SCAN can give a metal moments that are too large, or that the real one lacks, and can choose the wrong order."], "caution": "Some of these results are doubtful; see the notes after them.", "values": {"formation_energy_eV_per_atom": -2.528, "energy_above_hull_meV_per_atom": 41, "cohesive_energy_eV_per_atom": 3.52, "band_gap_eV": 0.0, "states_at_fermi_level_per_eV_per_atom": 0.39, "unenhanced_sommerfeld_coefficient_mJ_per_K2_per_mol_of_atoms": 0.91, "density_g_per_cm3": 2.68, "volume_Å3_per_atom": 13.66, "magnetic_order": "ferromagnetic", "kind_of_order_is_decided_in_this_method": false, "net_moment_μB_per_formula_unit": 2.0, "dimensions_of_bonding": 3, "is_polar": false, "nearest_neighbours_Å": {"Li–F": 1.83, "F–F": 1.96, "K–F": 2.62}, "neighbours": {"K1": "12 F at 2.69 to 3.04 Å [KF₁₂ cuboctahedron]", "K2": "10 F at 2.62 to 2.97 Å", "Li": "5 F (1 at 1.83, 2 at 1.91 and 2 at 1.99 Å) [LiF₅ square pyramid]", "F1 and F3": "2 Li at 1.83 to 1.99 Å (158 to 180° apart) and 4 K at 2.64 to 2.89 Å", "F2": "2 Li at 1.91 Å (150° apart) and 4 K (2 at 2.62 to 2.65 and 2 at 3.03 to 3.04 Å)", "F4": "1 F at 1.96 Å and 6 K (2 at 2.77, 2 at 2.89 and 2 at 2.97 Å)"}, "shortest_distances_of_other_pairs_Å": {"K–Li": 3.25, "K–K": 3.53, "Li–Li": 3.67}, "lowest_mixture_of_other_formulas": [{"formula": "KF2", "space_group": "I4/mmm", "share_of_atoms": 0.5, "formation_energy_eV_per_atom": -2.048, "structure_is_from": "our own calculations"}, {"formula": "LiF", "space_group": "Fm-3m", "share_of_atoms": 0.333, "formation_energy_eV_per_atom": -3.171, "structure_is_from": "the Materials Project"}, {"formula": "KF", "space_group": "Fm-3m", "share_of_atoms": 0.167, "formation_energy_eV_per_atom": -2.929, "structure_is_from": "the Materials Project"}], "energy_above_that_mixture_meV_per_atom": 41, "lower_form_from_a_second_start": {"space_group": "C2/m", "cell": {"a": 5.124, "b": 5.605, "c": 11.678, "beta": 96.38}, "sites": [["K", "2a", 0, 0, 0], ["K", "4i", 0.0946, 0, 0.3536], ["Li", "4i", 0.4599, 0, 0.8426], ["F", "2b", 0, 0.5, 0], ["F", "4i", 0.3918, 0, 0.5648], ["F", "8j", 0.1996, 0.2495, 0.8035]]}}, "structure": {"cell": {"a": 3.9, "b": 3.698, "c": 11.464, "beta": 97.54}, "sites": [["K", "1a", 0, 0, 0], ["K", "2m", 0.147, 0, 0.3607], ["Li", "2n", 0.437, 0.5, 0.8387], ["F", "1e", 0.5, 0.5, 0], ["F", "2m", 0.4181, 0, 0.7954], ["F", "2n", 0.0755, 0.5, 0.1955], ["F", "2n", 0.3451, 0.5, 0.5606]], "relaxed_in": "r²SCAN", "before_relaxation": {"source": "a calculated one from the Alexandria database", "space_group": "Cmmm", "cell": {"a": 4.053, "b": 23.113, "c": 3.773}, "sites": [["K", "2a", 0, 0, 0], ["K", "4i", 0, 0.1796, 0], ["Li", "4j", 0, 0.4186, 0.5], ["F", "2c", 0.5, 0, 0.5], ["F", "4i", 0, 0.3959, 0], ["F", "4j", 0, 0.0965, 0.5], ["F", "4j", 0, 0.2682, 0.5]]}}, "notes_on_the_results": {"notes": ["A second start reached a lower form with another magnetic state, so the kind of order isn't decided.", "The crystal's relaxation began in space group Cmmm with 12 atoms in the primitive cell, and didn't keep that symmetry.", "Through its 5 F, Li shares corners with 5 Li (Li–F–Li 150 to 180°). That count leaves out K.", "Started from a learned potential's guess instead, DFT relaxes the crystal into another form, with space group C2/m and 13.89 Å³ per atom, which is 7 meV per atom lower, and which the energy above the hull doesn't count. That form is antiferromagnetic, with moments of up to 0.48 μB within atomic spheres.", "Neighbours in that form: K1 has 12 F at 2.56 to 2.97 Å [KF₁₂ cuboctahedron]. K2 has 9 F at 2.62 to 2.96 Å. Li has 5 F (1 at 1.83 and 4 at 1.95 Å) [LiF₅ square pyramid]. F1 has 2 Li at 1.83 Å (180° apart) and 4 K (2 at 2.56 and 2 at 2.80 Å). F2 has 1 F at 1.97 Å and 5 K at 2.70 to 2.96 Å. F3 has 2 Li at 1.95 Å (153° apart) and 4 K (2 at 2.62 to 2.64 and 2 at 2.96 to 2.97 Å). The shortest K–Li distance is 3.14 Å, Li–Li 3.65 Å and K–K 3.66 Å.", "The other values and the later notes are of the crystal, and not of that form.", "No other structure of this formula was found to lie lower.", "The magnetic order is undecided, since an order that lay near or below parallel spins in rougher runs has no final run on this structure.", "Its Fermi level lies about 0.4 eV below a gap of about 0.8 eV, with 1 hole between them for every 12 atoms. The crystal's carriers and moments are those of holes in its anions' p bands. A functional without exact exchange spreads such holes too far, and so can a hybrid on the same symmetric structure. A real crystal would probably trap them, on single anions or in bonds between two, and not be a magnetic metal."]}, "run_times": {"relaxation_and_ground_state": ["The learned potential PET-MAD, first guess at the structure, which DFT may not use (12 atoms): 14 s on 4 vCPUs (Intel Xeon).", "r²SCAN single point, 29 runs (12 atoms): from 10 s (120 k-points, light settings) to 42 s (120 k-points, spin-polarised, light settings) on 4 vCPUs (Intel Xeon), summing to 12 min.", "r²SCAN single point, 53 runs (spin-polarised): from 6 s (24 atoms, 60 k-points, light settings) to 43 s (24 atoms, 400 k-points) on 16 vCPUs, summing to 17 min.", "r²SCAN relaxation, 14 runs (spin-polarised): from 12 s (12 atoms, 96 k-points, 5 steps) to 2.5 min (24 atoms, 120 k-points, 17 steps) on 16 vCPUs, summing to 16 min.", "r²SCAN single point, 6 runs (12 atoms, 120 k-points, spin-polarised, light settings): 76 s to 7.0 min each on 4 vCPUs (Intel Xeon), summing to 15 min.", "r²SCAN single point with band energies, 2 runs (12 atoms, 600 k-points, spin-polarised): 35 s (bands at 407 k-points) and 43 s (bands at 36 k-points) on 16 vCPUs (Intel Xeon).", "Together these used 11 vCPU-hours."]}}